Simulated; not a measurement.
{"step": "Ta(CH3)2* + H* → Ta(CH3)* + CH4*", "covered_by": "Ta*, 25 in the cell, or 17.9 a nm²", "face": "Al₃Ta(110)", "about": "Part of a network of reactions for the thermal atomic layer deposition of Al3Ta on itself. The slab was cut from the crystal at rev-vdW-DF2's lattice (a = 3.846, c = 8.550 Å), and is 8.1 Å thick, with its lowest 57% of atoms held and Al outermost. In rev-vdW-DF2 it had the lowest surface energy of 23 endings of 9 low-index faces that aren't polar, each in its smallest cell, at chemical potentials midway between those of the film's equilibria with its two neighbouring solids. In rev-vdW-DF2's tests of this slab with Cl, CO and an adatom, a finer k-mesh than the energies' moved an energy of adsorption by up to 0.01 eV (0.7%), a wider cell (where the site was the same) by 0.01 eV (0.6%), and more held layers by 0.04 eV (2.3%), where the percentages are of those energies' mean size.", "method": "Plane-wave PAW DFT in our DFT code. rev-vdW-DF2 made the structures and vibrations, from starts that learned potentials proposed, and r²SCAN+rVV10, optB88-vdW and RPBE are single points on those structures. optB88-vdW is close kin to rev-vdW-DF2, so their agreement shows little. RPBE has no dispersion, so it binds large fragments too weakly, to the slab and to each other. A star marks what is adsorbed. Energies are electronic, with no zero-point energy unless they say so. PET-MAD ran with D3 dispersion. The slab is Al66Ta18, with its lowest 48 atoms held, in a cell of 1.40 nm² by 27.5 Å, with a dipole correction. Its k-mesh is 2×2 shifted for structures and 3×3 for energies, which are extrapolated from a Gaussian smearing of 0.2 eV. Each energy had a search for lower electronic states. rev-vdW-DF2's also tested for a magnet, and the other methods have spin only where it found one. In a bond or a structure the slab's atoms are marked (s) and the layer's (l), and z is from the slab's highest atom under the layer alone. Atoms count as bonded within 1.22 times the sum of their covalent radii plus 0.1 Å, and hollows of different stacking aren't told apart. Wavenumbers are with the slab held still, so by the reduced mass the stretch of a bond to one of its atoms is too low, by up to about half where that atom is much the lighter. The layer is held still too, so the stretch of a heavy atom's bond to one of its light atoms can be several times too low. The layer serves as the surface. Its atoms stay near their places in the lowest arrangement found in which all touch the slab, and none of the slab's moves by over about 1.8 Å. Each energy is taken against that layer alone. Whatever the equation names is added to the whole layer. Whether such a layer would form, or last at a process's temperature, isn't tested here. Each reactant and product is at its lowest found, in a cell of its own with the whole layer.", "the_layer_alone_in_rev-vdW-DF2": {"copies_by_their_bonds": {"Ta to 1 Al": 11, "Ta to 4 Al and 1 Ta": 6, "Ta to 5 Al": 6, "Ta to 2 Al": 2}, "contacts_of_bonding_length_between_copies": {"Ta–Ta": 77}, "it_rebuilds_the_face": "It moves atoms of the slab by up to about 1.1 Å."}, "search": "The learned potential PET-MAD began 36 scans and 80 guesses with the bonds half made, and refined the lowest. DFT tried 3 of its lowest paths, and a lower one may exist. Moves between sites are taken to be faster than the step.", "known_errors": ["Against 15 barriers of small molecules on Ru, Rh, Ir and NiAl, derived from measurements (three are those of functionals that match molecular beams, one of them RPBE), the mean absolute error was 0.41 eV (46% of the mean size) in rev-vdW-DF2, 0.50 (55%) in r²SCAN+rVV10, 0.35 (39%) in optB88-vdW and 0.16 (18%) in RPBE. On average rev-vdW-DF2 put the 7 from the gas 0.56 eV (77%) too low, the 5 splittings on the surface 0.29 eV (31%) too low and the 3 recombinations 0.28 eV (22%) too high. In rev-vdW-DF2, 29 differences between them of over 0.2 eV (0.87 on average) were 58% off, and 86% had the right sign. So rev-vdW-DF2 missed our pass mark (0.2 eV and 25%, with differences under 50% off and 85% right in sign). RPBE met it. Trends between faces are barely tested. No measured case had a halogen, a precursor or a large ligand, or was on Mo or a silicide.", "In all 26 whole reactions that were checked against tabulated enthalpies (of metal halides, carbonyls and RuO₄), all four methods put the way from the gaseous precursor to the film too far uphill, by a mean 1.6 to 1.9 eV a molecule (47% to 57% of the mean size). Their spread doesn't show this error, and how it's shared among the steps is unknown.", "That check is of clean faces. Among spectators only two values were checked, water's binding among O on Ru and CO's barrier to burning among O on Rh (with 0.44 of a layer, against the measured 0.5), and the mean absolute error was 0.18 eV (20% of the mean size) in rev-vdW-DF2, 0.33 (37%) in r²SCAN+rVV10, 0.18 (21%) in optB88-vdW and 0.27 (30%) in RPBE. These are too few for a pass.", "A lower arrangement may exist. A fragment that is no step's reactant has seldom had such a start.", "Of 161 random states and tops on covered faces, a search twice as long from another seed found one lower by over 0.1 eV for 29 (18%), by 1.12 eV at most, and only a higher one for 25. It found one for 1 of the 2 that had none.", "In 14 random cases with no spin in the narrower cells, VASP's r²SCAN+rVV10 gave the saddles' heights over their two ends within 0.008 eV of this program's on average (1.0% of their mean size), and 0.04 eV at worst."], "outcome": "The top is a saddle that was converged on DFT's forces, with a negative curvature along its mode. DFT relaxations from its two sides gave the structures before and after it. Those could stop at 0.05 eV/Å, so either may be a shelf and no true minimum. It's the highest point of a path of several stages, not all of which DFT followed.", "top_above_the_reactants_eV": {"covered": {"rev-vdW-DF2": 2.3, "r²SCAN+rVV10": 2.63, "optB88-vdW": 2.34, "RPBE": 2.28, "range": "0.35 eV, 15% of their mean size (0.33 eV without RPBE)"}, "clean": {"r²SCAN+rVV10": 0.65, "optB88-vdW": 0.81, "RPBE": 0.7}}, "top_above_the_products_eV": {"covered": {"rev-vdW-DF2": 1.22, "r²SCAN+rVV10": 1.3, "optB88-vdW": 1.29, "RPBE": 1.31, "range": "0.09 eV, 7% of their mean size (0.08 eV without RPBE)"}, "clean": {"r²SCAN+rVV10": 0.59, "optB88-vdW": 0.81, "RPBE": 0.9}}, "reaction_energy_eV": {"covered": {"rev-vdW-DF2": 1.08, "r²SCAN+rVV10": 1.33, "optB88-vdW": 1.06, "RPBE": 0.97, "range": "0.36 eV, 32% of their mean size (0.27 eV without RPBE)", "signs": "agree"}, "clean": {"rev-vdW-DF2": 0.0, "r²SCAN+rVV10": 0.06, "optB88-vdW": 0.0, "RPBE": -0.2}}, "rates": {"about": "By transition-state theory, at kT/h over the highest in free energy of the top and the two sides, with no tunnelling, diffusion or count of equivalent paths. Where two fragments meet, a constant is per site, and is to be multiplied by both coverages. The adsorbate's atoms vibrate harmonically on a rigid slab, with imaginary modes and those under 50 cm⁻¹ raised to that, which understates the entropy of what is loosely bound. They leave out the layer's own vibrations and the entropy of its arrangements.", "°C": [200, 300, 400], "forward": {"rev-vdW-DF2_zero_point_change_to_the_top_eV": 0.0, "rev-vdW-DF2_prefactor_over_the_top_at_300_°C_per_s": "8.1e+12", "log10_rate_constant_per_s": {"rev-vdW-DF2": [-11.6, -7.3, -4.3], "r²SCAN+rVV10": [-15.1, -10.2, -6.8], "optB88-vdW": [-12.0, -7.7, -4.6], "RPBE": [-11.3, -7.1, -4.1], "range": [3.8, 3.1, 2.7], "range_without_RPBE": [3.5, 2.9, 2.5]}}, "backward": {"rev-vdW-DF2_zero_point_change_to_the_top_eV": -0.15, "rev-vdW-DF2_prefactor_over_the_top_at_300_°C_per_s": "2.5e+11", "log10_rate_constant_per_s": {"rev-vdW-DF2": [-0.1, 1.9, 3.3], "r²SCAN+rVV10": [-0.9, 1.2, 2.8], "optB88-vdW": [-0.7, 1.4, 2.9], "RPBE": [-0.9, 1.2, 2.7], "range": [0.8, 0.7, 0.6], "range_without_RPBE": [0.8, 0.7, 0.5]}}}, "in_rev-vdW-DF2": {"apart": {"Ta(CH3)2*": "Ta to 7 Ta; C to 1 Ta (×2)", "H*": "H to 2 Ta", "Ta(CH3)*": "Ta to 7 Ta; C to 1 Ta", "CH4*": "C to 1 Ta"}, "along_the_path": {"before": {"eV_against_the_top_on_the_structures_mesh": -1.41, "parting_Ta1–C6_Å": 2.31, "forming_C6–H10_Å": 2.82, "bonded": "Ta to 7 Ta; C to 1 Ta (×2); H to 1 Ta (×2); H to 3 Ta"}, "top": {"eV_against_the_top_on_the_structures_mesh": 0.0, "parting_Ta1–C6_Å": 2.39, "forming_C6–H10_Å": 1.48, "bonded": "Ta to 7 Ta; C to 1 Ta; H to 1 Ta (×2)"}, "after": {"eV_against_the_top_on_the_structures_mesh": -0.65, "parting_Ta1–C6_Å": 2.85, "forming_C6–H10_Å": 1.11, "bonded": "Ta to 7 Ta; C to 1 Ta; H to 1 Ta"}}, "at_the_top": {"bonds_to_the_slab_Å": {"Ta1–Ta(l)": [2.67, 2.76, 2.84, 2.91, 3.13, 3.26, 3.35], "C2–Ta(l)": [2.34], "H5–Ta(l)": [2.26], "H10–Ta(l)": [2.23]}, "own_bonds_Å": {"Ta1–C2": 2.37, "Ta1–C6": 2.39, "Ta1–H10": 1.96}, "bader_charge_e": -0.48, "bader_charges_e": {"Ta1": 0.56, "C2": -0.57, "C6": -0.32}, "work_function_eV": {"the_layer_alone": 4.11, "with_it": 3.9}, "wavenumbers_cm-1": "1116i 59 92 107 112 135 139 206 255 288 327 377 431 537 607 677 920 1152 1187 1313 1340 1366 1388 1425 2682 2820 2855 2941 2969 3021", "structure_Å": "Ta1 0.00 0.00 3.03; C2 -1.80 -1.01 4.20; H3 -1.49 -1.78 4.92; H4 -1.84 -0.03 4.72; H5 -2.90 -1.17 4.00; C6 1.13 -0.37 5.10; H7 0.66 0.62 5.32; H8 2.20 -0.25 5.35; H9 0.70 -1.15 5.74; H10 1.36 -1.15 3.86; Ta(l) -2.22 2.23 1.90; Ta(l) 0.41 2.49 1.92; Ta(l) 0.93 -2.16 1.77; Ta(l) 3.16 -0.69 2.63; Ta(l) 1.82 0.35 0.51; Ta(l) -0.91 0.16 0.34; Ta(l) -2.05 -1.80 2.00"}}, "notes": ["CH4* is bound differently on the clean face (no bond to the slab), so the two faces' values are of unlike states."], "doubts": ["Some of these results are doubtful; see the notes after them."], "notes_on_the_results": {"doubts": ["Ta(CH3)2* moves distant atoms of the slab or the layer by up to 0.93 Å, so its energy may include a change of the face itself.", "In rev-vdW-DF2 1 of 3 starts of Ta(CH3)2* didn't stay as they were. The lowest of those became Ta(CH3)* + CH3*, 0.26 eV below the given state, which may be short-lived.", "Ta(CH3)* moves distant atoms of the slab or the layer by up to 0.93 Å, so its energy may include a change of the face itself.", "Past the top the new bond has formed, but the products are still joined. DFT didn't follow the rest of the way, so the barrier may be too low."]}, "run_times": ["a search for a fragment's layers with the learned potential PET-MAD (114 atoms): 4,065 s on 16 vCPUs (AMD EPYC).", "anneals by molecular dynamics, and relaxations with a learned potential, and not DFT (109 atoms): 120 s on one shared H100.", "relaxations with a learned potential, and not DFT (109 atoms): 1 s on one shared H100.", "rev-vdW-DF2 relaxation of a slab in our DFT code, 2 runs (109 atoms): 244 to 478 s each on 16 vCPUs (AMD EPYC, Intel Xeon).", "rev-vdW-DF2 single point on a slab in our DFT code, with a search for lower electronic states, 4 runs (109 to 119 atoms): 120 to 1,208 s each on 16 vCPUs (AMD EPYC, Intel Xeon).", "a search for a fragment's poses with the learned potential PET-MAD (118 atoms): 1,065 s on 16 vCPUs (Intel Xeon).", "a search for a step's saddles with the learned potential PET-MAD (119 atoms): 6,530 s on 16 vCPUs (AMD EPYC).", "rev-vdW-DF2 search for a saddle and its ends in our DFT code, with the learned potential PET-MAD choosing the steps (119 atoms): 12,005 s on 16 vCPUs (AMD EPYC).", "r²SCAN+rVV10 single point on a slab in our DFT code, with a search for lower electronic states, 2 runs (109 to 119 atoms): 410 to 425 s each on 16 vCPUs (AMD EPYC, Intel Xeon).", "optB88-vdW single point on a slab in our DFT code, with a search for lower electronic states, 2 runs (109 to 119 atoms): 207 to 394 s each on 16 vCPUs (Intel Xeon).", "RPBE single point on a slab in our DFT code, with a search for lower electronic states, 2 runs (109 to 119 atoms): 157 s each on 16 vCPUs (Intel Xeon).", "rev-vdW-DF2 force constants of an adsorbate by finite differences in our DFT code, 2 runs (119 atoms): 803 to 808 s each on 16 vCPUs (AMD EPYC)."]}